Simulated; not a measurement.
{"formula": "AlCrV2O6", "space_group": "R3", "property": "effective masses", "method": {"name": "r²SCAN+U without spin–orbit coupling or phonons, as the bare bands' conductivity masses, averaged over each edge's carriers at 300 K", "program": "The DFT code and BoltzTraP2 26.3.1"}, "notes": ["A carrier's mass is the harmonic mean over directions.", "The distance to the next band is the least at one k-point, among the states within 0.1 eV of the edge.", "A density-of-states mass is that of one band with both spins which would hold as many carriers.", "The moments are held in their order, which a real crystal may have lost at 300 K. Another order, even of nearly the same energy, can halve or double a heavy mass.", "These masses can depend strongly on the U, and with the same U two codes differed by a quarter in one of our tests. Real carriers in such a crystal may hop as small polarons, which are left out.", "Coordinates of k are in the reciprocal axes of the conventional cell.", "The remaining notes are on the crystal's structure and ground state.", "In our tests on oxides, the gap in r²SCAN with a U missed measured ones by 0.5 eV on average, and was about as often too wide as too narrow.", "r²SCAN+U can choose the wrong magnetic order, or give one to a crystal that really has none."], "caution": "Some of these results are doubtful; see the notes after them.", "structure": {"cell": {"a": 4.967, "c": 13.514}, "sites": [["Al", "3a", 0, 0, 0], ["Cr", "3a", 0, 0, 0.4971], ["V", "3a", 0, 0, 0.2954], ["V", "3a", 0, 0, 0.7969], ["O", "9b", 0.0333, 0.6871, 0.0651], ["O", "9b", 0.0413, 0.3627, 0.5688]], "relaxed_in": "r²SCAN+U (U = 1 eV on Cr and 1 eV on V)", "starting_structure": "a calculated one from the Alexandria database"}, "values": {"electron_mass_mₑ": 4.0, "electron_masses_by_direction_mₑ": {"in the ab plane": 7.0, "along c": 2.2}, "electron_density_of_states_mass_mₑ": 2.6, "effective_density_of_conduction_states_at_300_K_per_cm3": 1e+20, "conduction_bottom_at": "Γ", "distance_to_the_next_conduction_band_of_its_spin_eV": 0.24, "distance_to_the_conduction_bottom_of_the_other_spin_eV": 1.2, "hole_mass_mₑ": 6.3, "hole_masses_by_direction_mₑ": {"in the ab plane": 7.2, "along c": 5.0}, "hole_density_of_states_mass_mₑ": 6.6, "effective_density_of_valence_states_at_300_K_per_cm3": 4.2e+20, "valence_top_at": "near k = (0, 0, 0.5)", "distance_to_the_next_valence_band_of_its_spin_eV": 0.0, "distance_to_the_valence_top_of_the_other_spin_eV": 1.24}, "ground_state": {"method": "r²SCAN+U", "program": "dft", "energy_above_hull_meV_per_atom": 27, "magnetic_order": "ferrimagnetic"}, "notes_on_the_results": {"notes": ["The gap of these bands, 1.08 eV, is well under HSE06's, 2.59, but HSE06 can overstate the gaps of such compounds, so either may be the nearer."], "on_the_method": {"known_error": "We have no test on magnets or on bands as narrow as its electrons' and holes', whose masses depend strongly on the functional and the U, and whose real carriers often hop as small polarons."}}, "run_times": {"this_property": ["r²SCAN+U single point with band energies, 4 runs (10 atoms, 432 k-points, spin-polarised): from 15 s (bands at 112 k-points) to 28 s (bands at 320 k-points) on 16 vCPUs (AMD EPYC), summing to 95 s.", "r²SCAN+U single point with band energies (10 atoms, 432 k-points, bands at 1 k-point, spin-polarised): 31 s on 4 vCPUs (AMD EPYC).", "BoltzTraP2, band interpolation and Boltzmann transport (10 atoms, 6 bands, 374 irreducible k-points): 10 s on 4 vCPUs (AMD EPYC).", "Together these used 28 vCPU-minutes."]}}